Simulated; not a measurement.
{"material": "amorphous Si₀.₆Ho₀.₄O₁.₈ on monolayer MoTe₂", "family": "amorphous insulators on monolayer channels", "design": {"channel": "MoTe2", "host": "Si", "guest": "Ho", "share": 0.4, "nitrogen": 0}, "what": "one periodic stack of amorphous Si₀.₆Ho₀.₄O₁.₈ and monolayer MoTe₂, with two interfaces", "formula": "Ho22Mo12H8O103Si33Te24", "method": "A stack is periodic, with one perfect trigonal prismatic sheet of 12 formula units between the two faces of a film of the insulator. The film was melted and quenched alone by the learned potential PET-MAD, with every mass set to 25 u, and four hydrogens on each face, which extra anions balance (two H₂O in an oxide). Restraints kept it within 21 Å, the anions apart, and each hydrogen on an anion near its face. That potential, with D3's dispersion, laid the sheet on the film and set the stack's height. Then r²SCAN+rVV10 relaxed its atoms for up to about eight steps at Γ, and r²SCAN at one other k-point lined up the sheet and the film's middle by the potentials at their atoms. The insulator's edges are medians over 6 cells of the glass alone, which PET-MAD quenched and r²SCAN relaxed. They are from PBE0 with 1/ε∞ of exact exchange, in one snapshot of PET-MAD's zero-point and 300 K vibrations. The sheet is cut from the 2H crystal, as r²SCAN+rVV10 relaxes that. Its edges are the free sheet's in HSE06, each moved as spin–orbit coupling moves r²SCAN's. The code is our DFT code, but for the crystal, the spin–orbit shifts and the glass's ε∞, which are VASP's.", "check_against_measurements": {"summary": "This method failed its check, against 20 barriers for holes by photoemission on MoS₂ and WS₂ of one or more layers. A change of insulator was 1.31 eV off (root mean square), where 0.5 was allowed and predicting no change gives 1.28. The values were 1.0 eV off, and the worst, one each of TiO₂ and ZnO, 2.5 eV. Three changes of channel on silica were 0.95 eV off, against 0.57. Six conduction edges by internal photoemission were from 0.4 eV too low to 1.4 eV too high. These figures are from before hydrogen was tethered to the anions in the melt. The channel's gap, which the barrier for electrons subtracts, is unchecked, as are the density, the permittivity and the bonds.", "properties": {}}, "known_limit": "Where our DFT code holds a lanthanide's 4f shell in the core, it uses pslibrary's PAW files with an added f projector. That projector was set by agreement with VASP, so a repeat in VASP isn't wholly independent.", "caveats": ["The barriers rest on the dipoles of the film's faces, which the potential and the assumed amount of hydrogen set, and the standard errors leave that out. The potential feels no long-range field, and nothing keeps a film unpolarised. So a stack's barriers are for the film's middle, between faces whose own can differ by 2 eV. An insulator that is grown on a sheet may meet it quite differently, and its screening of the sheet's gap isn't included.", "A stack has a gap if r²SCAN gives it over 0.3 eV at its one k-point. The others are averaged in, and the mean is unsound if they are the majority.", "The learned potential treated Ho as Y. DFT has Ho with its 4f shell in the core, so the edges leave out any 4f levels.", "By our own rule, a cell is partly crystallised if its cations' strongest Bragg peak is over half a perfect crystal's. Glassy ones have 0.15 to 0.4 of it, and some lie between.", "The hybrid's gaps of these glasses can miss those of real films by about 2 eV either way. Silica's is 9.9 eV against a measured 8.9 (Afanas'ev and Stesmans, 2000).", "The quick quench leaves defects in some films, such as molecules of water, or silicon with under four anions."], "against_photoemission": "This very pair wasn't compared. In the check's SiO₂ on multilayer MoTe₂, the insulator's conduction edge over the channel's valence edge is 0.28 eV below one group's measured value. This design may miss by another amount.", "this_stack": {"electron_barrier_ev": 2.29, "hole_barrier_ev": 4.05, "r2scan_gap_at_one_k_point_ev": 1.518}, "mean_of_all_stacks": {"electron_barrier_ev": 2.459, "hole_barrier_ev": 3.882, "percent_with_a_gap": 93.75}, "partly_crystallised": false, "strongest_bragg_peak_of_the_cations": 0.187, "closest_pair_across_without_hydrogen": {"atoms": "Te–O", "angstrom": 2.92}, "hydrogens_on_no_anion": 0, "oxygens_with_two_or_more_hydrogens": 0, "silicons_with_under_four_anions": 0, "quench_ps": 14.1, "structure_from_learned_potential": {"lattice_angstrom": [[12.271, 0.0, 0.0], [-6.135, 10.627, 0.0], [0.0, 0.0, 27.244]], "sites_fractional": [["Mo", 0.1761, 0.67, 0.0717], ["Te", 0.8409, 0.3366, 0.0054], ["Te", 0.8439, 0.3372, 0.1373], ["Mo", 0.3417, 0.0028, 0.0723], ["Te", 0.0076, 0.6706, 0.0072], ["Te", 0.0082, 0.6716, 0.1366], ["Mo", 0.1753, 0.1697, 0.0714], ["Te", 0.8403, 0.8359, 0.0051], ["Te", 0.8417, 0.8385, 0.137], ["Mo", 0.3427, 0.5038, 0.0714], ["Te", 0.0104, 0.1704, 0.004], ["Te", 0.0082, 0.1704, 0.1366], ["Mo", 0.5076, 0.8362, 0.0719], ["Te", 0.1771, 0.5042, 0.0047], ["Te", 0.175, 0.5019, 0.1364], ["Mo", 0.5099, 0.336, 0.0734], ["Te", 0.1768, 0.0037, 0.0051], ["Te", 0.174, 0.0035, 0.1374], ["Mo", 0.6747, 0.67, 0.0718], ["Te", 0.3454, 0.3366, 0.0074], ["Te", 0.3408, 0.3363, 0.1379], ["Mo", 0.8421, 0.0043, 0.0706], ["Te", 0.5085, 0.6701, 0.0055], ["Te", 0.5081, 0.6696, 0.1377], ["Mo", 0.6749, 0.1703, 0.072], ["Te", 0.3416, 0.8366, 0.0058], ["Te", 0.3405, 0.8353, 0.1384], ["Mo", 0.8408, 0.5026, 0.0719], ["Te", 0.5078, 0.1696, 0.0065], ["Te", 0.5085, 0.1687, 0.1391], ["Mo", 0.0083, 0.839, 0.0712], ["Te", 0.6737, 0.5019, 0.0063], ["Te", 0.6762, 0.5046, 0.1386], ["Mo", 0.0094, 0.3368, 0.0703], ["Te", 0.6734, 0.0033, 0.0056], ["Te", 0.6758, 0.0034, 0.1373], ["O", 0.3821, 0.7919, 0.4008], ["Si", 0.6467, 0.7267, 0.7737], ["O", 0.6154, 0.5903, 0.2727], ["Si", 0.3381, 0.8024, 0.4551], ["Si", 0.3674, 0.3746, 0.4863], ["Si", 0.4111, 0.9558, 0.661], ["O", 0.0651, 0.3256, 0.8384], ["Si", 0.8716, 0.0129, 0.7936], ["O", 0.4301, 0.3395, 0.5333], ["Ho", 0.6699, 0.4448, 0.5908], ["O", 0.3623, 0.101, 0.5588], ["Si", 0.9831, 0.3805, 0.4482], ["O", 0.9036, 0.6277, 0.8382], ["O", 0.7903, 0.6333, 0.6355], ["O", 0.4277, 0.8132, 0.2948], ["O", 0.8221, 0.5313, 0.7501], ["Si", 0.2781, 0.1436, 0.7956], ["O", 0.1783, 0.7354, 0.451], ["O", 0.5444, 0.916, 0.5447], ["Si", 0.0637, 0.1311, 0.3464], ["O", 0.0142, 0.0453, 0.4708], ["O", 0.7724, 0.2727, 0.738], ["O", 0.6763, 0.9967, 0.3126], ["O", 0.5885, 0.0859, 0.7875], ["O", 0.4697, 0.0621, 0.7061], ["O", 0.9536, 0.779, 0.7604], ["O", 0.6345, 0.7166, 0.7131], ["Ho", 0.7514, 0.9216, 0.3764], ["O", 0.6138, 0.7364, 0.3458], ["Si", 0.1989, 0.5778, 0.5894], ["O", 0.2953, 0.0921, 0.3391], ["O", 0.8402, 0.3077, 0.4208], ["O", 0.7739, 0.9497, 0.5453], ["Si", 0.2843, 0.6843, 0.6964], ["O", 0.6947, 0.0485, 0.7071], ["O", 0.2626, 0.5266, 0.8035], ["O", 0.3884, 0.5136, 0.4955], ["O", 0.4289, 0.3648, 0.4359], ["Si", 0.0947, 0.7446, 0.4056], ["O", 0.3661, 0.7114, 0.4891], ["O", 0.7089, 0.2816, 0.2994], ["Si", 0.6297, 0.862, 0.562], ["Ho", 0.7647, 0.9284, 0.6855], ["Si", 0.7215, 0.1776, 0.4494], ["O", 0.9023, 0.0506, 0.6334], ["O", 0.7351, 0.5711, 0.4654], ["Ho", 0.9402, 0.4502, 0.7114], ["O", 0.9566, 0.0331, 0.8391], ["O", 0.1922, 0.6975, 0.7328], ["O", 0.1722, 0.889, 0.3858], ["O", 0.1412, 0.1943, 0.3997], ["O", 0.4327, 0.3136, 0.273], ["Si", 0.0782, 0.5147, 0.353], ["Si", 0.0928, 0.1937, 0.4558], ["Si", 0.9013, 0.043, 0.5742], ["O", 0.9429, 0.0204, 0.7394], ["Ho", 0.502, 0.1848, 0.2905], ["O", 0.5472, 0.5246, 0.6297], ["O", 0.2665, 0.92, 0.6538], ["Ho", 0.6774, 0.2117, 0.6588], ["O", 0.1559, 0.8786, 0.2888], ["Ho", 0.6782, 0.5372, 0.7037], ["O", 0.2373, 0.094, 0.8503], ["Ho", 0.2193, 0.7463, 0.2833], ["Si", 0.4572, 0.0651, 0.7655], ["O", 0.8851, 0.322, 0.6449], ["O", 0.1707, 0.6674, 0.557], ["O", 0.5135, 0.0363, 0.6202], ["Si", 0.7222, 0.1321, 0.7577], ["O", 0.0509, 0.5774, 0.8972], ["Ho", 0.4076, 0.6748, 0.3503], ["Ho", 0.4177, 0.0692, 0.4033], ["O", 0.441, 0.5114, 0.3402], ["O", 0.439, 0.2863, 0.6235], ["O", 0.9916, 0.9823, 0.5617], ["Ho", 0.1605, 0.9664, 0.5974], ["O", 0.7492, 0.1726, 0.5061], ["O", 0.1608, 0.2302, 0.3092], ["Si", 0.0075, 0.9351, 0.5071], ["O", 0.2068, 0.6068, 0.6476], ["O", 0.5034, 0.26, 0.3665], ["O", 0.5183, 0.0356, 0.2507], ["O", 0.5131, 0.6719, 0.8009], ["O", 0.7134, 0.6426, 0.7877], ["O", 0.6696, 0.5435, 0.3628], ["O", 0.459, 0.4084, 0.7116], ["O", 0.148, 0.7566, 0.8278], ["Si", 0.5345, 0.9648, 0.2975], ["O", 0.4052, 0.8208, 0.6756], ["O", 0.1779, 0.0443, 0.753], ["O", 0.2867, 0.3575, 0.9033], ["Ho", 0.4804, 0.6578, 0.6471], ["O", 0.2589, 0.2659, 0.7924], ["O", 0.4938, 0.0298, 0.3423], ["O", 0.125, 0.9132, 0.5122], ["Si", 0.8549, 0.6502, 0.7855], ["O", 0.0881, 0.4756, 0.4094], ["O", 0.2182, 0.2722, 0.4885], ["O", 0.5985, 0.199, 0.4472], ["O", 0.963, 0.401, 0.3263], ["Ho", 0.5362, 0.0829, 0.5388], ["Ho", 0.8129, 0.2068, 0.3415], ["O", 0.2121, 0.5763, 0.3247], ["O", 0.7145, 0.0719, 0.4114], ["O", 0.0666, 0.9601, 0.6725], ["Si", 0.1041, 0.4368, 0.8012], ["O", 0.3387, 0.9406, 0.8768], ["O", 0.3587, 0.611, 0.712], ["O", 0.1075, 0.4293, 0.5828], ["O", 0.3965, 0.948, 0.4706], ["Si", 0.595, 0.5963, 0.3326], ["O", 0.5668, 0.7187, 0.5378], ["O", 0.6773, 0.388, 0.6643], ["Si", 0.0315, 0.6202, 0.8434], ["O", 0.349, 0.6133, 0.577], ["Ho", 0.1204, 0.8268, 0.7194], ["Si", 0.3855, 0.6413, 0.8318], ["O", 0.9616, 0.7041, 0.4317], ["O", 0.0273, 0.5141, 0.8061], ["O", 0.7414, 0.8752, 0.7837], ["O", 0.3358, 0.9279, 0.7796], ["Ho", 0.3437, 0.3039, 0.3474], ["Si", 0.3, 0.8452, 0.8309], ["O", 0.0743, 0.6516, 0.3588], ["O", 0.9929, 0.6366, 0.6716], ["O", 0.6753, 0.2715, 0.5773], ["O", 0.4185, 0.1689, 0.7805], ["O", 0.8037, 0.7993, 0.4128], ["O", 0.0121, 0.2654, 0.4573], ["O", 0.8845, 0.533, 0.5789], ["O", 0.3917, 0.5991, 0.8867], ["O", 0.1192, 0.6188, 0.229], ["Ho", 0.029, 0.6793, 0.5197], ["Si", 0.0831, 0.0617, 0.7139], ["O", 0.086, 0.4011, 0.7426], ["O", 0.8191, 0.1111, 0.791], ["O", 0.2133, 0.1819, 0.5881], ["O", 0.3064, 0.4111, 0.6474], ["O", 0.9644, 0.1887, 0.5592], ["O", 0.9213, 0.1045, 0.3515], ["Si", 0.163, 0.9621, 0.3344], ["O", 0.887, 0.7949, 0.4992], ["Ho", 0.6233, 0.4042, 0.4186], ["Ho", 0.2711, 0.3976, 0.7347], ["O", 0.634, 0.8391, 0.6216], ["Si", 0.9249, 0.6455, 0.6225], ["O", 0.0182, 0.7687, 0.5911], ["Si", 0.8308, 0.7129, 0.4482], ["Si", 0.4301, 0.3968, 0.6534], ["O", 0.3726, 0.7664, 0.8323], ["Ho", 0.1331, 0.2039, 0.8625], ["O", 0.9721, 0.4539, 0.4945], ["Ho", 0.8875, 0.3309, 0.5627], ["O", 0.0467, 0.9892, 0.3415], ["Si", 0.4188, 0.6421, 0.5228], ["Si", 0.3556, 0.2234, 0.5733], ["Ho", 0.1045, 0.267, 0.6216], ["O", 0.1406, 0.2057, 0.6962], ["H", 0.0909, 0.531, 0.2338], ["H", 0.4793, 0.3988, 0.2606], ["H", 0.7687, 0.3696, 0.2948], ["H", 0.7001, 0.6207, 0.262], ["H", 0.304, 0.9977, 0.8735], ["H", 0.3489, 0.5059, 0.8936], ["H", 0.3605, 0.3491, 0.904], ["H", 0.0554, 0.6297, 0.9245]]}, "structure_after_r2scan": {"lattice_angstrom": [[12.271, 0.0, 0.0], [-6.135, 10.627, 0.0], [0.0, 0.0, 27.244]], "sites_fractional": [["Mo", 0.1847, 0.6787, 0.0876], ["Te", 0.8522, 0.3475, 0.0226], ["Te", 0.8565, 0.3505, 0.1544], ["Mo", 0.3518, 0.0141, 0.0899], ["Te", 0.0189, 0.6819, 0.0221], ["Te", 0.0194, 0.6852, 0.1527], ["Mo", 0.1872, 0.1816, 0.0882], ["Te", 0.8522, 0.8491, 0.0216], ["Te", 0.8544, 0.8498, 0.1542], ["Mo", 0.3544, 0.5168, 0.0869], ["Te", 0.0207, 0.1815, 0.0218], ["Te", 0.0201, 0.1821, 0.154], ["Mo", 0.5203, 0.8489, 0.0893], ["Te", 0.1869, 0.5147, 0.0205], ["Te", 0.1882, 0.514, 0.1534], ["Mo", 0.5215, 0.3494, 0.0896], ["Te", 0.1899, 0.0173, 0.0219], ["Te", 0.1846, 0.0154, 0.1551], ["Mo", 0.6872, 0.6826, 0.0885], ["Te", 0.3564, 0.3486, 0.023], ["Te", 0.3526, 0.3508, 0.1537], ["Mo", 0.8529, 0.0153, 0.088], ["Te", 0.5218, 0.6847, 0.0219], ["Te", 0.5197, 0.6809, 0.1546], ["Mo", 0.6872, 0.1812, 0.0897], ["Te", 0.3534, 0.8488, 0.0232], ["Te", 0.3484, 0.8426, 0.1545], ["Mo", 0.8525, 0.5152, 0.0883], ["Te", 0.5198, 0.1809, 0.0241], ["Te", 0.5202, 0.1825, 0.1555], ["Mo", 0.0207, 0.852, 0.087], ["Te", 0.6856, 0.5148, 0.0226], ["Te", 0.6883, 0.5169, 0.1551], ["Mo", 0.0216, 0.3489, 0.0875], ["Te", 0.6854, 0.0155, 0.0228], ["Te", 0.6883, 0.0147, 0.1554], ["O", 0.3685, 0.8362, 0.3961], ["Si", 0.6405, 0.7263, 0.7666], ["O", 0.6245, 0.6433, 0.2864], ["Si", 0.3265, 0.8093, 0.4531], ["Si", 0.3708, 0.3678, 0.4804], ["Si", 0.413, 0.963, 0.6577], ["O", 0.0609, 0.3227, 0.829], ["Si", 0.867, 0.0136, 0.7856], ["O", 0.4286, 0.3435, 0.5317], ["Ho", 0.6691, 0.4479, 0.5845], ["O", 0.3583, 0.1014, 0.5552], ["Si", 0.9879, 0.3736, 0.4445], ["O", 0.8992, 0.6307, 0.8313], ["O", 0.7893, 0.6337, 0.6302], ["O", 0.4401, 0.8045, 0.3049], ["O", 0.8155, 0.5298, 0.7436], ["Si", 0.271, 0.1436, 0.7911], ["O", 0.1684, 0.7267, 0.4498], ["O", 0.5391, 0.9128, 0.5387], ["Si", 0.0776, 0.1304, 0.3405], ["O", 0.0123, 0.0393, 0.467], ["O", 0.7622, 0.2724, 0.7321], ["O", 0.6919, 0.9826, 0.3091], ["O", 0.5815, 0.0823, 0.7812], ["O", 0.4673, 0.0766, 0.7001], ["O", 0.9506, 0.7768, 0.7514], ["O", 0.6269, 0.7135, 0.7059], ["Ho", 0.7632, 0.916, 0.3736], ["O", 0.5896, 0.7309, 0.3672], ["Si", 0.2116, 0.5838, 0.5804], ["O", 0.3023, 0.0743, 0.3458], ["O", 0.843, 0.2985, 0.418], ["O", 0.7721, 0.9526, 0.5407], ["Si", 0.2971, 0.6955, 0.692], ["O", 0.6874, 0.0506, 0.6994], ["O", 0.2583, 0.5264, 0.7964], ["O", 0.3992, 0.5124, 0.4797], ["O", 0.4312, 0.3393, 0.4336], ["Si", 0.0727, 0.7247, 0.4058], ["O", 0.3727, 0.7066, 0.4688], ["O", 0.7247, 0.269, 0.2889], ["Si", 0.6261, 0.8587, 0.5542], ["Ho", 0.7495, 0.9243, 0.6794], ["Si", 0.7297, 0.1677, 0.4482], ["O", 0.8926, 0.0455, 0.6299], ["O", 0.719, 0.5598, 0.4667], ["Ho", 0.9308, 0.4464, 0.7069], ["O", 0.9523, 0.0352, 0.8311], ["O", 0.1867, 0.6912, 0.7225], ["O", 0.134, 0.8652, 0.3855], ["O", 0.1477, 0.1849, 0.396], ["O", 0.4555, 0.3162, 0.2757], ["Si", 0.073, 0.5103, 0.3508], ["Si", 0.0959, 0.1867, 0.4508], ["Si", 0.8985, 0.0435, 0.5708], ["O", 0.936, 0.0177, 0.7312], ["Ho", 0.5209, 0.1799, 0.2871], ["O", 0.5439, 0.522, 0.6236], ["O", 0.2665, 0.9189, 0.6482], ["Ho", 0.6717, 0.2166, 0.6528], ["O", 0.1792, 0.8698, 0.2905], ["Ho", 0.6755, 0.5415, 0.697], ["O", 0.2262, 0.0925, 0.8451], ["Ho", 0.2489, 0.7517, 0.2703], ["Si", 0.4516, 0.0662, 0.7597], ["O", 0.8769, 0.3231, 0.6405], ["O", 0.1814, 0.6716, 0.5479], ["O", 0.5137, 0.038, 0.6154], ["Si", 0.7147, 0.1314, 0.7506], ["O", 0.0473, 0.5921, 0.8937], ["Ho", 0.3888, 0.6764, 0.3666], ["Ho", 0.4325, 0.0561, 0.3993], ["O", 0.4182, 0.5102, 0.3467], ["O", 0.4325, 0.2816, 0.6211], ["O", 0.9884, 0.9818, 0.5586], ["Ho", 0.1589, 0.9661, 0.5929], ["O", 0.7548, 0.1707, 0.5056], ["O", 0.1846, 0.2332, 0.3068], ["Si", 0.9983, 0.9281, 0.5044], ["O", 0.2639, 0.6427, 0.6346], ["O", 0.5191, 0.252, 0.3622], ["O", 0.5055, 0.0061, 0.2532], ["O", 0.5098, 0.6717, 0.7958], ["O", 0.7111, 0.6459, 0.7801], ["O", 0.6338, 0.5229, 0.3663], ["O", 0.458, 0.4129, 0.7072], ["O", 0.1431, 0.7567, 0.8183], ["Si", 0.5482, 0.9539, 0.2996], ["O", 0.4171, 0.8396, 0.6801], ["O", 0.1727, 0.0452, 0.7479], ["O", 0.2575, 0.3519, 0.9052], ["Ho", 0.4667, 0.6474, 0.6387], ["O", 0.2565, 0.2688, 0.7874], ["O", 0.5449, 0.0504, 0.3421], ["O", 0.1135, 0.9026, 0.51], ["Si", 0.8511, 0.6506, 0.7781], ["O", 0.0952, 0.4665, 0.4059], ["O", 0.2208, 0.2694, 0.484], ["O", 0.6024, 0.1825, 0.4457], ["O", 0.9684, 0.388, 0.3236], ["Ho", 0.5324, 0.0813, 0.5346], ["Ho", 0.8154, 0.1948, 0.3387], ["O", 0.2115, 0.5963, 0.3266], ["O", 0.7286, 0.0609, 0.4121], ["O", 0.0694, 0.9628, 0.6664], ["Si", 0.0998, 0.4381, 0.7943], ["O", 0.3351, 0.9423, 0.8674], ["O", 0.3626, 0.6142, 0.708], ["O", 0.1079, 0.4375, 0.585], ["O", 0.3829, 0.9471, 0.4762], ["Si", 0.573, 0.5995, 0.3426], ["O", 0.5711, 0.7239, 0.5232], ["O", 0.6714, 0.3908, 0.6577], ["Si", 0.0271, 0.6241, 0.8383], ["O", 0.3502, 0.6007, 0.5603], ["Ho", 0.12, 0.8253, 0.7132], ["Si", 0.3805, 0.6392, 0.8262], ["O", 0.9482, 0.6832, 0.4393], ["O", 0.0236, 0.5146, 0.8029], ["O", 0.7345, 0.8766, 0.7746], ["O", 0.3304, 0.9248, 0.7702], ["Ho", 0.3622, 0.304, 0.347], ["Si", 0.2952, 0.8443, 0.8226], ["O", 0.0329, 0.6177, 0.3645], ["O", 0.9899, 0.6294, 0.6668], ["O", 0.6723, 0.2742, 0.5718], ["O", 0.4115, 0.1663, 0.7779], ["O", 0.8112, 0.7865, 0.4078], ["O", 0.0137, 0.2564, 0.4534], ["O", 0.8834, 0.5326, 0.574], ["O", 0.3836, 0.5926, 0.8804], ["O", 0.0879, 0.6, 0.2414], ["Ho", 0.0287, 0.6785, 0.5177], ["Si", 0.0789, 0.0613, 0.708], ["O", 0.0826, 0.4057, 0.7352], ["O", 0.8141, 0.1118, 0.7827], ["O", 0.2092, 0.1828, 0.5844], ["O", 0.306, 0.4142, 0.6427], ["O", 0.9649, 0.1913, 0.5576], ["O", 0.9348, 0.1051, 0.346], ["Si", 0.1674, 0.9495, 0.3343], ["O", 0.8722, 0.791, 0.4986], ["Ho", 0.6264, 0.3913, 0.4166], ["Ho", 0.2687, 0.3993, 0.7303], ["O", 0.6233, 0.8262, 0.6133], ["Si", 0.9231, 0.6428, 0.6184], ["O", 0.0215, 0.767, 0.5888], ["Si", 0.8202, 0.7005, 0.4493], ["Si", 0.4283, 0.3961, 0.6492], ["O", 0.3664, 0.7641, 0.8256], ["Ho", 0.1282, 0.2051, 0.8572], ["O", 0.9762, 0.4457, 0.4914], ["Ho", 0.8851, 0.3308, 0.5593], ["O", 0.0588, 0.9893, 0.331], ["Si", 0.4245, 0.6399, 0.5073], ["Si", 0.3519, 0.2236, 0.5701], ["Ho", 0.1046, 0.2695, 0.618], ["O", 0.1376, 0.2073, 0.6915], ["H", 0.05, 0.511, 0.2477], ["H", 0.4261, 0.3413, 0.2475], ["H", 0.7885, 0.3522, 0.2792], ["H", 0.6511, 0.5913, 0.2697], ["H", 0.2968, 0.9964, 0.8659], ["H", 0.3309, 0.5005, 0.8897], ["H", 0.3242, 0.3496, 0.923], ["H", 0.0367, 0.6351, 0.9213]]}, "definitions": "The barrier for holes is the channel's valence edge less the insulator's, and that for electrons is the insulator's conduction edge less the channel's. By our own rule, the glass's valence edge passes over one filled level for every 20 anions, which in oxides usually puts it 0.2 to 0.7 eV under the highest, and with nitrogen can put it further. Its conduction edge passes over up to as many empty levels that are spread over fewer than ten atoms.", "run_times": ["r²SCAN and HSE06 on the channel in our DFT code, 2 runs (3 to 12 atoms): 17 to 235 s each on 16 vCPUs (AMD EPYC, Intel Xeon).", "melt, quench and vibrations of the glass with PET-MAD, 6 runs (112 atoms): 2,403 to 2,603 s each on 4 vCPUs (AMD EPYC).", "r²SCAN relaxation of the glass in our DFT code, 6 runs (112 atoms): 119 to 552 s each on 16 vCPUs (AMD EPYC, Intel Xeon).", "levels of the glass in our DFT code, once with HSE06 and twice with dielectric-dependent PBE0, 6 runs (112 atoms): 223 to 451 s each on 16 vCPUs (AMD EPYC, Intel Xeon).", "melt and quench of the film with PET-MAD, 16 runs (166 atoms): 2,408 to 3,387 s each on 4 vCPUs (AMD EPYC).", "relaxation of the sheet on the film with PET-MAD and D3, 16 runs (202 atoms): 438 to 1,472 s each on 4 vCPUs (AMD EPYC).", "r²SCAN+rVV10 relaxation of the stack in our DFT code, 16 runs (202 atoms): 120 to 511 s each on 16 vCPUs (AMD EPYC, Intel Xeon)."]}